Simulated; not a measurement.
{"formula": "Na4Ga3Ge3O12I", "space_group": "P-43n", "property": "electric field gradients and quadrupole couplings", "method": {"name": "r²SCAN", "program": "dft", "known_error": "In our tests on 74 crystals, 83 quadrupole couplings of various elements lay typically 10% from the measured ones, and within 25% four times in five, though small ones can be far off."}, "notes": ["The gradients are for atoms at rest. Vzz is the tensor's principal value of largest size. A coupling is the size of eQVzz/h, for the isotope's tabulated quadrupole moment Q (Stone, IAEA, INDC(NDS)-0833, 2021).", "Spin–orbit coupling is left out, which can move the gradients at and beside I. In our tests it moved some heavy elements' by next to nothing, and Bi's in Bi₂Se₃ by over half.", "The remaining notes are on the crystal's structure and ground state.", "The gap in r²SCAN is typically 20 to 30% too narrow, by our tests.", "With spin–orbit coupling a gap in r²SCAN is usually too narrow, so it needn't be nearer the real one than the gap without."], "caution": "The crystal's structure or ground state is in some doubt; see the notes after the results.", "structure": {"cell": {"a": 9.261}, "sites": [["Na", "8e", 0.1888, 0.1888, 0.1888], ["Ga", "6c", 0.25, 0.5, 0], ["Ge", "6d", 0.25, 0, 0.5], ["O", "24i", 0.0729, 0.3584, 0.6484], ["I", "2a", 0, 0, 0]], "relaxed_in": "r²SCAN", "starting_structure": "a calculated one from the Materials Cloud three-dimensional crystals database, as copied in the data set Massive Atomic Diversity"}, "values": {"sites": {"Na": {"Vzz_1e21_V_per_m2": 0.53, "asymmetry": 0.0, "isotope": "23Na", "quadrupole_coupling_size_MHz": 1.34, "highest_NQR_line_MHz": 0.668}, "Ga": {"Vzz_1e21_V_per_m2": -0.1, "asymmetry": 0.0, "Vzz_axis": "along ⟨100⟩", "isotope": "69Ga", "quadrupole_coupling_size_MHz": 0.415, "highest_NQR_line_MHz": 0.207}, "Ge": {"Vzz_1e21_V_per_m2": 0.82, "asymmetry": 0.0, "isotope": "73Ge", "quadrupole_coupling_size_MHz": 3.87, "highest_NQR_line_MHz": 0.644}, "O": {"Vzz_1e21_V_per_m2": 10.4, "asymmetry": 0.48, "isotope": "17O", "quadrupole_coupling_size_MHz": 6.43, "highest_NQR_line_MHz": 1.85}, "I": {"Vzz_1e21_V_per_m2": 0.0}}}, "ground_state": {"method": "r²SCAN", "program": "dft", "energy_above_hull_meV_per_atom": 0, "magnetic_order": "none"}, "notes_on_the_results": {"notes": ["Among the atoms of Ga, Vzz lies along 3 different directions.", "By Löwdin's projections, Ga's p orbital along the axis of Vzz holds 0.41 electrons, and the two across it 0.42 each on average. These counts move charge from anions to cations, so they compare only between sites with like neighbours, and to about 0.03 electron. In our tests an imbalance of under 0.2 electron followed the gradient poorly.", "The remaining notes are on the crystal's structure and ground state.", "The ground state's band edges weren't searched for again with spin–orbit coupling, so its gap with that may be too wide."]}, "run_times": {"this_property": ["r²SCAN single point with electric field gradients (46 atoms, 54 k-points): 18 s on 16 vCPUs (AMD EPYC).", "r²SCAN single point (46 atoms, 54 k-points): 35 s on 16 vCPUs (AMD EPYC).", "Together these used 14 vCPU-minutes."]}}